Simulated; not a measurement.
{"formula": "Th2Fe17", "space_group": "R-3m", "property": "magnetocrystalline anisotropy and orbital moments", "method": {"name": "r²SCAN with spin–orbit coupling, in the projected form, by second variation, summed by tetrahedra, without the spins' canting", "program": "dft", "known_error": "On 20 ferromagnetic metals in our tests, given their measured structures and orders, it had the measured easy direction for 16 and the anisotropy constant within a factor of two for 10, but another order can reverse its sign. r²SCAN has no unique form for spins that can tilt. On 60 random magnets with small cells, in the DFT code but with smearing, older PAW data and coarser k-meshes, the spin–orbit part in its multicollinear form, which we trust less, differed from the projected form's by a median of 21%, and had the other sign for 6."}, "notes": ["The anisotropy field is 2K/M, the magnetic hardness is √(K/μ₀M²), and the bound on the energy product is for a coercivity as large as that field.", "With so heavy an element, second variation can be a third off a self-consistent result.", "The anisotropy is for 0 K, and includes the dipolar energy. We haven't tested the orbital moments against measurements.", "An element's sites are numbered as they come in the structure.", "The remaining notes are on the crystal's structure and ground state.", "r²SCAN puts the magnetic metals Cr, Fe and Co too low in energy beside many of their compounds, so one that has been made can seem unstable, most of all where that element is among its competing phases.", "r²SCAN can give a metal moments that are too large, or that the real one lacks, and can choose the wrong order."], "structure": {"cell": {"a": 8.563, "c": 12.672}, "sites": [["Th", "6c", 0, 0, 0.3381], ["Fe", "6c", 0, 0, 0.0942], ["Fe", "9d", 0.5, 0, 0.5], ["Fe", "18f", 0.2914, 0, 0], ["Fe", "18h", 0.1652, 0.8348, 0.1736]], "relaxed_in": "r²SCAN", "starting_structure": "a measured one from the Crystallography Open Database"}, "values": {"anisotropy_constant_MJ_per_m3": 6.35, "anisotropy_energy_meV_per_magnetic_atom": 0.63, "easy_axis": "c", "direction_is_clear_of_the_k_point_error": true, "anisotropy_field_T": 8.6, "magnetic_hardness_parameter": 1.53, "bound_on_the_energy_product_kJ_per_m3": 681, "spin_magnetisation_T": 1.85, "orbital_moments_μB": {"spins along c": {"Th": -0.066, "Fe1": 0.049, "Fe2": 0.034, "Fe3": 0.02, "Fe4": 0.037}, "spins along a": {"Th": -0.069, "Fe1": 0.046, "Fe2": 0.037, "Fe3": 0.034, "Fe4": 0.042}}}, "measured": ["Measured: saturation moment per atom 1.57 μB (Th2Zn17 type, 0 K).", "Measured: saturation moment per atom 1.6 μB (powder, 5 K, SQUID magnetometry up to 5.5 T)."], "ground_state": {"method": "r²SCAN", "program": "dft", "energy_above_hull_meV_per_atom": 13, "magnetic_order": "ferromagnetic"}, "notes_on_the_results": {"notes": ["Spin–orbit coupling is added to the collinear state by second variation. In r²SCAN the spin moments within atomic spheres are Th −0.46, Fe1 2.91, Fe2 2.66, Fe3 2.80, Fe4 2.76 μB. The magnetic atoms are taken to be those of Fe1, Fe2, Fe3 and Fe4.", "The easy axis is c. Spins at right angles to it, along a, cost 0.63 meV per magnetic atom more, so K = 6.35 MJ/m³, to within about 0.16 from the k-points and how they are summed.", "In meV per magnetic atom, the energy along a less that along c is made of +0.65 from spin–orbit coupling in second variation with smearing, −0.03 from removing the smearing and +0.01 from the dipolar fields between the atoms (without a sample's shape). Half the change in each element's spin–orbit energy is Th +0.82, Fe −0.16. That splits what two elements cause together equally between them, and would add up to the first part if second order were exact.", "Orbital moments are means over a site's atoms, projected on orthogonalised (Löwdin) atomic orbitals, in second variation, and positive where parallel to the atom's spin.", "The dipolar part is summed over the spin density of the run without spin–orbit coupling. It leaves out each atom's field on itself, taking an atom to be all the points that lie nearest to it.", "In its projected form, r²SCAN sees the spin density only along the direction that is being tested, so a tilt of the spins away from that direction has no exchange field. Symmetry lets the spins cant when they lie along some of these directions. The projected form leaves out the energy of that canting, which can exceed the whole anisotropy, and reverse its sign.", "The finest k-mesh has 1,400 points. The directions' energies are summed on it by tetrahedra, which have no smearing but converge more slowly with the k-mesh. The density, the spin and orbital moments and the elements' shares have a Gaussian smearing of 0.1 eV. The PAW data and the cutoff, of 561 eV, are the defaults of the DFT code."]}, "run_times": {"this_property": ["r²SCAN single point (19 atoms, 175 k-points, spin-polarised): 55 s on 8 vCPUs (Intel Xeon).", "NumPy and SciPy, dipolar sum over the spin density: 18 s on 8 vCPUs (Intel Xeon).", "r²SCAN single point with force-theorem magnetic anisotropy, continued from the converged state (19 atoms, 175 k-points, 1,400-point k-mesh for the non-self-consistent bands, spin-polarised): 13 min on 8 vCPUs (Intel Xeon).", "Together these used 1.8 vCPU-hours."]}}